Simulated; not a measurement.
{"formula": "CuScO2", "space_group": "R-3m", "property": "point defect", "of": {"defect": "Cu on Sc's site"}, "method": {"name": "r²SCAN supercell at one k-point, searched from several starting structures in PBEsol, corrected for its size, and set against HSE06's band edges", "program": "VASP 6.6.1, with our DFT code for the band edges and the permittivity, and pydefect 0.10.1 for the correction", "known_error": "This sort of defect wasn't checked systematically, but donors' levels deeper than 0.1 eV were 0.4 eV from measured ones on average, and anion vacancies' 0.6 eV; formation energies were 0.5 eV off for Schottky and Frenkel pairs, nearly all in halides, and a like calculation of neutral oxygen vacancies was 0.8 eV off."}, "notes": ["Charges from 0 to −4 were calculated, in a supercell of 60 atoms whose images lie 9.6 Å apart. There, at one mean-value k-point, away from Γ, VASP relaxed 17 defect structures with PBEsol, and then, with r²SCAN, the best at each charge that the defect held. A relaxation stops, often at its first step in the second functional, once it is predicted to gain under 4 meV more in the first or 8 meV in the second, and that gain is counted. One that runs out of steps may have up to 50 meV left. The size correction (after Kumagai and Oba) uses a static permittivity of 8.0 to 14.8 by axis.", "The remaining notes are on the crystal's structure and ground state.", "r²SCAN binds monovalent Cu in oxides too weakly against divalent Cu and the metal, by about 0.1 eV for each Cu atom in our test against measurement. So it makes Cu₂O unstable against CuO and Cu, though the real one is stable.", "r²SCAN puts Cu's and Ag's filled d levels too high, so such a compound's gap is typically 0.8 to 1.5 eV too narrow, and can close."], "caution": "Some of these results are doubtful; see the notes after them.", "structure": {"cell": {"a": 3.216, "c": 17.031}, "sites": [["Cu", "3a", 0, 0, 0], ["Sc", "3b", 0, 0, 0.5], ["O", "6c", 0, 0, 0.107]], "relaxed_in": "r²SCAN", "starting_structure": "a measured one from the Crystallography Open Database"}, "values": {"host_band_gap_eV": 3.6, "stable_charges": null, "transition_levels": [{"charges": "0/-1", "above_valence_band_eV": null, "below_conduction_band_eV": null}, {"charges": "-1/-2", "above_valence_band_eV": 2.08, "below_conduction_band_eV": 1.52}], "formation_energy_with_fermi_level_at_valence_band_top_eV": {"0": null, "-1": 1.84, "-2": 3.92, "-4": 11.24}, "formation_energy_with_fermi_level_in_mid_gap_eV": 0.04, "growth_for_these_energies": {"favours_the_defect": "most", "chemical_potentials_from_elements_at_0_K_eV": {"Cu": 0.0, "Sc": -7.33}, "in_equilibrium_with": ["the phases into which the crystal would decompose, in its place", "solid CuO from the Materials Project"]}, "unpaired_electrons": {"0": 2, "-1": 1, "-2": 0}, "capture_of_a_carrier": {"charge_before": -2, "captures": "hole", "zero_phonon_line_eV": 2.08, "relaxation_energy_eV": null, "mean_phonon_energy_meV": null, "huang_rhys_factor": null, "classical_barrier_to_nonradiative_capture_eV": null, "emission_peak_if_radiative_eV": null, "emission_width_at_300_K_eV": null}}, "ground_state": {"method": "r²SCAN", "program": "our DFT code", "energy_above_hull_meV_per_atom": 12, "magnetic_order": "none"}, "notes_on_the_results": {"notes": ["Aligned by the mean electrostatic potential, HSE06's valence-band top lies 0.71 eV below r²SCAN's, and its conduction-band bottom 0.38 eV above r²SCAN's, whose gap is 2.51 eV with the supercell's settings. Unless it is said below, a deep level stays put while those edges move, so its depth changes by that edge's shift.", "At a charge of −2, it has 3 O at 2.01 Å, where Sc had 6 O at 2.12 Å (of which 3 O are now 3.08 to 3.14 Å away), and lies 1.2 Å off the site. At a charge of −1, with one unpaired electron and 62% of the atoms' spin on one Cu, it has 6 O at 2.03 to 2.35 Å, where Sc had 6 O at 2.12 Å. At a charge of 0, with two unpaired electrons and 38% of the atoms' spin on one Cu, it has 6 O at 2.10 Å, where Sc had 6 O at 2.12 Å.", "At a charge of −4 it or the atoms near it can rearrange, but the best such structure that was found seems to miss being stable by 0.13 eV (which isn't settled) where it comes nearest: it has 3 O at 1.99 to 2.03 Å, where Sc had 6 O at 2.12 Å (of which 3 O are now 3.18 Å away), and lies 1.3 Å off the site.", "These energies put the crystal 12 meV per atom above its competing phases of other formulas, which is within the functional's error, so it is taken as level with them, which narrows the chemical potentials' range or fixes them.", "At a charge of −2 the defect can capture a hole from the valence-band top, which frees 2.08 eV. The energy that the atoms then give to phonons is uncertain, since before they move the captured carrier may lie partly in a band, so it isn't given, and nor is what follows from it. Any error in HSE06's gap passes into these energies.", "Where Cu has a partly filled d or f shell, its levels are less sure, since r²SCAN misplaces such a shell. No run was made at a positive charge, since the search stops where PBEsol shows no level of the defect's own for more holes, so such a state isn't ruled out.", "Where this defect's charge is −4, an atom has left its site, or a carrier lies some way off, so the defect has no clear centre. The size correction's point charge is then put at whichever of several places, among the defect's parts, makes the correction largest. One point charge describes so extended a defect only roughly, so that energy and its levels are less sure.", "This method gives each carrier all of its band edge's move from r²SCAN to HSE06, or none of it, though a carrier may really take a part. Carriers that several atoms near the defect share are given none, which may leave the calculated state too low at a charge of 0. So the energy at a charge of 0 turns on that, and isn't settled. That leaves the list of stable charges and the level (0/−1) unsettled.", "These further numbers aren't settled. At a charge of −3 the search for a trapped hole found one that is bound by 3.11 eV, but only 19% of it lies on its leading atom.", "These numbers aren't settled, and are only for information. The charges that came out stable are 0, −1 and −2. With the Fermi level at the valence-band top, the formation energy came out at 0.80 eV at a charge of 0. Counted from the valence-band top, the runs put the level (0/−1) at 1.04 eV.", "O₂ is taken as no richer than at 1000 K and 1 bar, and all else is at 0 K. With the Fermi level less than 1.76 eV below the conduction-band bottom its energy is below zero, so it would form until it had pushed the Fermi level back.", "The size correction reaches 2.3 eV, so the energy at a charge of −4 is less sure. Each charge's spin was chosen in PBEsol, at a k-point that splits degenerate levels, so a higher one may be the true one. Only the nearest neighbours are listed, so longer bonds may be left out. HSE06 often makes so wide a gap too narrow, by a few tenths of an eV or, in the widest, by over 2 eV, so levels may lie further from one edge or both than is given, and one just inside the true gap may be missed. The edges' error also passes into the formation energies of charged states, and of those with a shallow or localised carrier."]}, "run_times": {"this_property": ["Our DFT code, r²SCAN single point (4 atoms, 196 k-points): 3 s on 4 vCPUs (AMD EPYC).", "Our DFT code, HSE06 single point with band energies, 2 runs (4 atoms, 196 k-points): 7 s (bands at 1 k-point) and 23 s (bands at 3 k-points) on 16 vCPUs (AMD EPYC).", "Our DFT code, r²SCAN single point with band energies (4 atoms, 432 k-points, bands at 4 k-points): 3 s on 4 vCPUs (AMD EPYC).", "Our DFT code, r²SCAN DFPT Γ-point phonons, permittivity and Born charges with their ground state (4 atoms, 338 k-points, further k-points of its own for the field's response): 13 s on 4 vCPUs (AMD EPYC).", "pydefect, finite-size charge corrections, 23 runs: 2 to 3 s each on 4 vCPUs, summing to 52 s.", "Its runs, timed or not, include those on the perfect crystal, and any on an element, but not those behind its hull of competing phases."]}}